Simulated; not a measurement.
{"fragment": "I", "formula": "I", "covered_by": "Al*, 24 in the cell, or 17.5 a nm²", "face": "γ-TiAl(110)", "about": "Part of a network of reactions for the thermal atomic layer deposition of TiAl on itself. The slab was cut from the crystal at rev-vdW-DF2's lattice (a = 2.808, c = 4.064 Å), and is 8.4 Å thick, with its lowest 57% of atoms held and Al outermost. Its indices are those of the usual four-atom cell, whose a is √2 times that one. In rev-vdW-DF2 it had the lowest surface energy, by only 1 to 3%, of 8 endings of 5 low-index faces that aren't polar, each in its smallest cell, at chemical potentials midway between those of the film's equilibria with its two neighbouring solids. In rev-vdW-DF2's tests of this slab with Cl, CO and an adatom, a finer k-mesh than the energies' moved an energy of adsorption by up to 0.02 eV (1.3%), a wider cell (where the site was the same) by 0.02 eV (1.4%), and more held layers by 0.09 eV (6.0%), where the percentages are of those energies' mean size. The film is taken to be this form of the crystal, though it may grow in another, or be amorphous. The clean slab has no moment in rev-vdW-DF2, but r²SCAN+rVV10 has a magnetic state that is 5 meV an atom lower, which isn't used.", "method": "Plane-wave PAW DFT in our DFT code. rev-vdW-DF2 made the structures and vibrations, from starts that learned potentials proposed, and r²SCAN+rVV10, optB88-vdW and RPBE are single points on those structures. optB88-vdW is close kin to rev-vdW-DF2, so their agreement shows little. RPBE has no dispersion, so it binds large fragments too weakly, to the slab and to each other. A star marks what is adsorbed. Energies are electronic, with no zero-point energy unless they say so. PET-MAD ran with D3 dispersion. The slab is Al48Ti36, with its lowest 48 atoms held, in a cell of 1.37 nm² by 27.5 Å, with a dipole correction. Its k-mesh is 2×2 shifted for structures and 3×3 for energies, which are extrapolated from a Gaussian smearing of 0.2 eV. Each energy had a search for lower electronic states. rev-vdW-DF2's also tested for a magnet, and the other methods have spin only where it found one. In a bond or a structure the slab's atoms are marked (s) and the layer's (l), and z is from the slab's highest atom under the layer alone. Atoms count as bonded within 1.22 times the sum of their covalent radii plus 0.1 Å, and hollows of different stacking aren't told apart. Wavenumbers are with the slab held still, so by the reduced mass the stretch of a bond to one of its atoms is too low, by up to about half where that atom is much the lighter. The layer is held still too, so the stretch of a heavy atom's bond to one of its light atoms can be several times too low. The layer serves as the surface. Its atoms stay near their places in the lowest arrangement found in which all touch the slab, and none of the slab's moves by over about 1.8 Å. Each energy is taken against that layer alone. Whatever the equation names is added to the whole layer. Whether such a layer would form, or last at a process's temperature, isn't tested here.", "the_layer_alone_in_rev-vdW-DF2": {"copies_by_their_bonds": {"Al to 4 Al and 1 Ti": 12, "Al to 1 Al": 12}, "contacts_of_bonding_length_between_copies": {"Al–Al": 72}}, "known_errors": ["Against 9 binding energies of H, O and small molecules on Ru, Rh and Ir, derived from measurements, the mean absolute error was 0.33 eV (29% of the mean size) in rev-vdW-DF2, 0.49 (43%) in r²SCAN+rVV10, 0.33 (29%) in optB88-vdW and 0.29 (25%) in RPBE. In rev-vdW-DF2, all of them were too strong. RPBE's error is mostly that of NH₃ and two alkanes, which it binds too weakly or not at all. In rev-vdW-DF2, 7 differences between them of over 0.2 eV (0.61 on average) were 25% off, and 100% had the right sign. So rev-vdW-DF2 missed our pass mark (0.2 eV and 25%, with differences under 50% off and 85% right in sign). Trends between faces are barely tested. No measured case had a halogen, a precursor or a large ligand, or was on Mo or a compound.", "That check is of clean faces. Among spectators only two values were checked, water's binding among O on Ru and CO's barrier to burning among O on Rh (with 0.44 of a layer, against the measured 0.5), and the mean absolute error was 0.18 eV (20% of the mean size) in rev-vdW-DF2, 0.33 (37%) in r²SCAN+rVV10, 0.18 (21%) in optB88-vdW and 0.27 (30%) in RPBE. These are too few for a pass.", "A lower arrangement may exist. A fragment that is no step's reactant has seldom had such a start.", "Of 161 random states and tops on covered faces, a search twice as long from another seed found one lower by over 0.1 eV for 29 (18%), by 1.12 eV at most, and only a higher one for 25. It found one for 1 of the 2 that had none.", "In 14 random cases with no spin in the narrower cells, VASP's r²SCAN+rVV10 gave the saddles' heights over their two ends within 0.008 eV of this program's on average (1.0% of their mean size), and 0.04 eV at worst."], "search": "The learned potential PET-MAD relaxed 32 starts. Another learned potential relaxed the lowest again, with more starts. DFT relaxed 3 of the proposed structures.", "reaction": "I(g) → I*", "its_energy_eV": {"covered": {"rev-vdW-DF2": -2.98, "r²SCAN+rVV10": -3.06, "optB88-vdW": -2.99, "RPBE": -2.5, "range": "0.56 eV, 19% of their mean size (0.08 eV without RPBE)", "signs": "agree"}, "clean": {"rev-vdW-DF2": -2.59, "r²SCAN+rVV10": -2.6, "optB88-vdW": -2.6, "RPBE": -2.19}}, "rise_from_the_clean_face_eV": {"rev-vdW-DF2": -0.39, "r²SCAN+rVV10": -0.46, "optB88-vdW": -0.39, "RPBE": -0.31, "range": "0.15 eV, 39% of their mean size (0.07 eV without RPBE)", "signs": "agree"}, "in_rev-vdW-DF2": {"bonded": "I to 2 Al", "bonded_on_the_clean_face": "I to 2 Al", "bonds_to_the_slab_Å": {"I1–Al(l)": [2.75, 2.75]}, "bader_charge_e": -0.72, "work_function_eV": {"the_layer_alone": 4.44, "with_it": 4.38}, "wavenumbers_cm-1": "29 60 105", "structure_Å": "I1 0.00 0.00 5.01; Al(l) 0.00 1.66 2.82; Al(l) -0.01 -1.67 2.82"}, "run_times": ["a search for a fragment's layers with the learned potential PET-MAD (114 atoms): 3,559 s on 16 vCPUs (AMD EPYC).", "anneals by molecular dynamics, and relaxations with a learned potential, and not DFT (108 atoms): 106 s on one shared H100.", "relaxations with a learned potential, and not DFT, 2 runs (108 to 109 atoms): 1 to 6 s each on one shared H100.", "rev-vdW-DF2 relaxation of a slab in our DFT code, 5 runs (108 to 109 atoms): 40 to 293 s each on 16 vCPUs (AMD EPYC, Intel Xeon).", "rev-vdW-DF2 single point on a slab in our DFT code, with a search for lower electronic states, 4 runs (108 to 109 atoms): 56 to 735 s each on 16 vCPUs (Intel Xeon).", "a search for a fragment's poses with the learned potential PET-MAD (109 atoms): 64 s on 16 vCPUs (AMD EPYC).", "r²SCAN+rVV10 single point on a slab in our DFT code, with a search for lower electronic states, 2 runs (108 to 109 atoms): 217 to 219 s each on 16 vCPUs (AMD EPYC).", "optB88-vdW single point on a slab in our DFT code, with a search for lower electronic states, 2 runs (108 to 109 atoms): 52 s each on 16 vCPUs (AMD EPYC).", "RPBE single point on a slab in our DFT code, with a search for lower electronic states, 2 runs (108 to 109 atoms): 77 to 81 s each on 16 vCPUs (AMD EPYC, Intel Xeon).", "rev-vdW-DF2 force constants of an adsorbate by finite differences in our DFT code (109 atoms): 102 s on 16 vCPUs (AMD EPYC)."]}